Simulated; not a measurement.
{"step": "Al(CH3CH(CH2)CH3)2(acac)* → Al(CH3CH(CH2)CH3)(acac)* + CH3CH(CH2)CH3*", "abbreviations": {"CH3CH(CH2)CH3": "isobutyl, C4H9", "acac": "acetylacetonate, C5H7O2"}, "face": "RhAl(110)", "about": "Part of a network of reactions for the thermal atomic layer deposition of RhAl on itself. The slab was cut from the crystal at rev-vdW-DF2's lattice (a = 2.990 Å), and is 6.4 Å thick, with its lowest 50% of atoms held and Al and Rh outermost. In rev-vdW-DF2 it had the lowest surface energy of 8 endings of 5 low-index faces that aren't polar, each in its smallest cell, at chemical potentials midway between those of the film's equilibria with its two neighbouring solids. In rev-vdW-DF2's tests of this slab with Cl, CO and an adatom, a finer k-mesh than the energies' moved an energy of adsorption by up to 0.04 eV (2.3%), a wider cell (where the site was the same) by 0.009 eV (0.5%), and more held layers by 0.06 eV (3.7%), where the percentages are of those energies' mean size.", "method": "Plane-wave PAW DFT in our DFT code. rev-vdW-DF2 made the structures and vibrations, from starts that learned potentials proposed, and r²SCAN+rVV10, optB88-vdW and RPBE are single points on those structures. optB88-vdW is close kin to rev-vdW-DF2, so their agreement shows little, and RPBE has no dispersion, so it binds large fragments too weakly. A star marks what is adsorbed. Each fragment is alone in its cell on a clean face, where a film that grows is crowded and rough. Energies are electronic, with no zero-point energy unless they say so. The slab is Al56Rh56, with its lowest 56 atoms held, in a cell of 1.77 nm² by 27.5 Å, with a dipole correction. Its k-mesh is 2×2 shifted for structures and 2×2 shifted for energies, which are extrapolated from a Gaussian smearing of 0.2 eV. Each energy had a search for lower electronic states. rev-vdW-DF2's also tested for a magnet, and the other methods have spin only where it found one. Wavenumbers are with the slab held still, so by the reduced mass the stretch of a bond to one of its atoms is too low, by up to about half where that atom is much the lighter. Reactants and products are each at their lowest found, and apart, from runs that aren't among those timed here. Free molecules and solids were relaxed in rev-vdW-DF2 too, in cells and meshes of their own, and each method has one cutoff for them and the slab. Atoms count as bonded within 1.22 times the sum of their covalent radii plus 0.1 Å, and hollows of different stacking aren't told apart.", "search": "The learned potential PET-MAD began 18 scans and 40 guesses with the bonds half made, and refined the lowest, which it also tried at 24 other places. Another learned potential climbed from 32 copies of the lowest tops. DFT tried 4 of the lowest paths, and a lower one may exist. Moves between sites and conformers are taken to be faster than the step. One calculator jumped between all these structures, which is the likely cause of any warning on its trajectory's energy.", "known_errors": ["Against 15 barriers of small molecules on Ru, Rh, Ir and NiAl, derived from measurements (three are those of functionals that match molecular beams, one of them RPBE), the mean absolute error was 0.41 eV (46% of the mean size) in rev-vdW-DF2, 0.50 (55%) in r²SCAN+rVV10, 0.35 (39%) in optB88-vdW and 0.16 (18%) in RPBE. On average rev-vdW-DF2 put the 7 from the gas 0.56 eV (77%) too low, the 5 splittings on the surface 0.29 eV (31%) too low and the 3 recombinations 0.28 eV (22%) too high. In rev-vdW-DF2, 29 differences between them of over 0.2 eV (0.87 on average) were 58% off, and 86% had the right sign. So rev-vdW-DF2 missed our pass mark (0.2 eV and 25%, with differences under 50% off and 85% right in sign). RPBE met it. Trends between faces are barely tested. No measured case had a halogen, a precursor or a large ligand, or was on Mo or a silicide.", "In all 26 whole reactions that were checked against tabulated enthalpies (of metal halides, carbonyls and RuO₄), all four methods put the way from the gaseous precursor to the film too far uphill, by a mean 1.6 to 1.9 eV a molecule (47% to 57% of the mean size). Their spread doesn't show this error, and how it's shared among the steps is unknown.", "A random 162 steps were searched again on PET-MAD alone, about three times as hard and from another seed. In rev-vdW-DF2 its top was over 0.1 eV lower (about 14% of a typical barrier) in 24, and that much higher in 11. Only 10 of the lower ones were converged saddles that lead to the products, and those were at most 0.5 eV lower.", "As a test of the program alone, VASP made r²SCAN+rVV10 single points on the same structures for 1099 steps of smaller fragments without spin. Its barriers differed from our DFT code's by a mean 0.004 eV (0.6% of their mean size), and by at most 0.03."], "outcome": "On the lowest proposed path DFT couldn't converge this step's saddle, so the barrier is only an estimate, which may be too high or too low. The top is no stationary point: DFT relaxed it with its reacting coordinates held where PET-MAD's path was highest, and with springs on any other bond within the adsorbate that was about to part. ", "reaction_energy_eV": {"rev-vdW-DF2": -0.52, "r²SCAN+rVV10": -0.52, "optB88-vdW": -0.42, "RPBE": -0.57, "range": "0.15 eV, 30% of their mean size (0.10 eV without RPBE)", "signs": "agree"}, "in_rev-vdW-DF2": {"apart": {"Al(CH3CH(CH2)CH3)2(acac)*": "H to 1 Rh; C to 1 Rh (×2); O to 1 Al (×2); C to 1 Al and 1 Rh", "Al(CH3CH(CH2)CH3)(acac)*": "Al to 2 Al and 1 Rh; C to 1 Rh (×3); O to 1 Al (×2)", "CH3CH(CH2)CH3*": "C to 1 Rh"}, "at_the_top": {"bonds_to_the_slab_Å": {"Al1–Rh(s)": [2.55], "Al1–Al(s)": [2.73, 2.98], "C15–Al(s)": [2.15], "C32–Rh(s)": [2.19], "O33–Al(s)": [1.87], "C34–Rh(s)": [2.25], "C36–Rh(s)": [2.21], "O41–Al(s)": [1.98]}, "own_bonds_Å": {"Al1–C2": 1.98, "C2–C5": 1.54, "C5–C7": 1.53, "C5–C11": 1.53, "C15–C18": 1.54, "C18–C20": 1.54, "C18–C24": 1.52, "C28–C32": 1.52, "Al1–O33": 1.83, "C32–O33": 1.45, "C32–C34": 1.48, "C34–C36": 1.43, "C36–C37": 1.51, "Al1–O41": 1.86, "C36–O41": 1.43}, "bader_charge_e": -1.05, "bader_charges_e": {"Al1": 2.26, "C2": -0.66, "C5": 0.09, "C7": 0.03, "C11": 0.01, "C15": -0.55, "C18": 0.07, "C20": 0.02, "C24": 0.01, "C28": 0.04, "C32": 0.34, "O33": -1.44, "C34": -0.1, "C36": 0.36, "C37": 0.04, "O41": -1.41}, "work_function_eV": {"clean": 5.02, "with_it": 4.29}, "d_band_centre_of_the_bonded_atoms_when_clean_eV": -1.62, "largest_move_of_a_slab_atom_Å": 0.25}}, "notes": ["Whatever has over nine atoms other than H is in a wider cell than the rest. Each energy is taken against its own cell's clean slab.", "In RPBE the reactant lies above the free molecule at this structure, so that method's rates here mean little.", "No barrier was sought between the gas and its adsorbed state."], "run_times": ["a search for a fragment's poses with the learned potential PET-MAD (153 atoms): 2,138 s on 16 vCPUs (Intel Xeon).", "a search for a step's saddles with the learned potential PET-MAD (153 atoms): 2,975 s on 16 vCPUs (AMD EPYC).", "rev-vdW-DF2 search for a saddle and its ends in our DFT code, with the learned potential PET-MAD choosing the steps, 2 runs (153 atoms): 1,739 to 22,712 s each on 16 vCPUs (Intel Xeon).", "rev-vdW-DF2 relaxation of a slab in our DFT code (112 atoms): 67 s on 16 vCPUs (AMD EPYC).", "rev-vdW-DF2 single point on a slab in our DFT code, with a search for lower electronic states, 3 runs (112 to 153 atoms): 45 to 396 s each on 16 vCPUs (AMD EPYC).", "r²SCAN+rVV10 single point on a slab in our DFT code, with a search for lower electronic states, 2 runs (112 to 153 atoms): 139 to 185 s each on 16 vCPUs (AMD EPYC).", "optB88-vdW single point on a slab in our DFT code, with a search for lower electronic states, 2 runs (112 to 153 atoms): 38 to 71 s each on 16 vCPUs (AMD EPYC).", "RPBE single point on a slab in our DFT code, with a search for lower electronic states, 2 runs (112 to 153 atoms): 48 to 251 s each on 16 vCPUs (AMD EPYC, Intel Xeon).", "searches for saddles and their ends with a learned potential, and not DFT (153 atoms): 27 s on one shared H100.", "rev-vdW-DF2 force constants of an adsorbate by finite differences in our DFT code, 7 runs (153 atoms): 1,071 to 2,303 s each on 16 vCPUs (AMD EPYC, Intel Xeon)."]}